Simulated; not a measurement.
{"material": "amorphous SiO₂/largely crystalline HfO₂ with an oxide layer of 75% Ra and 25% Dy", "family": "dipole layers between amorphous silica and largely crystalline hafnia", "design": {"dopant": "Ra", "codopant": "Dy", "share": 25}, "added_cations_1e14_per_cm2": {"Dy": 1.81, "Ra": 5.44}, "method": "Learned potentials made this structure. NEP89 quenched the two films, and PET-MAD relaxed them, and then, with every mass set to 25 u, melted the middle of the stack at 5000 K, held it at 3200 K for 4.5 ps, cooled it to 1400 K in 9 ps and then to 100 K, and relaxed it. r²SCAN in our DFT code at 500 eV (PAW, Γ point, dipole correction) then relaxed it for up to 12 steps, towards 0.12 eV/Å. Atoms tagged 0 stayed where the potentials put them, and those tagged 2 moved as one body. The undoped stacks' and crystalline oxides' values were calculated beforehand in our DFT code, with the same PAW files. A threshold shift is the vacuum step of a blank, which is the same stack with a layer of HfO₂, less this stack's. The learned potential is poor for open 4f shells, so it melted Y in place of Dy, and only the DFT relaxation tells the two apart. There Dy is trivalent, with its 4f electrons held in the core, so their levels are left out of the gap.", "check_against_measurements": "This method missed its check: for six elements, differences between mean shifts were 0.32 V off, where 0.25 was allowed and predicting no change gives 0.44. That supports a large change's direction, and not its size. The other quantities are unchecked. Measured with Dy alone, in other stacks: about −0.25 V from a 1 nm cap, of which an unknown share reached the interface (Van Elshocht et al., Journal of Vacuum Science and Technology B 27, 209, 2009). No measured shift was compared for Ra.", "limits": "There is no silicon channel, gate metal or fixed charge, and the layer was put at the interface by hand. The potentials have no explicit long-range electrostatics. PET-MAD's energies favour large dipoles more than r²SCAN's do, so it probably exaggerates differences between layers. The slab's free faces can set its gap. The melt's height is fixed by an assumed volume for each oxide, which the added thickness mostly repeats.", "note": "This is one small glass. Its step scatters from glass to glass by 0.6 to 1.2 V, depending on the layer, so only the mean of many is a prediction. A state's shares are as our DFT code divides it among the atoms, and another division would give other shares.", "caution": "Some of these results are doubtful; see the notes after them.", "zero_of_the_shifts": "The blank only adds HfO₂ to HfO₂, which should shift nothing, yet its vacuum step lies 0.26 ± 0.05 V from that of the stack with no layer, for an unknown cause. So the zero of these shifts is unsure by about that much, and those from the blank were mostly more negative than the measured ones.", "threshold_shift_of_all_cells_V": {"mean": -1.025, "standard_error": 0.08, "cells": 124, "mean_from_the_stack_with_no_layer": -0.768}, "r2SCAN": {"vacuum_step_hafnia_less_silica_eV": 0.15, "slab_gap_eV": 3.691, "highest_filled_state_shares": {"Si": 0.0, "O": 0.95, "Hf": 0.05, "Ra": 0.0, "Dy": 0.0}, "lowest_empty_state_shares": {"Si": 0.12, "O": 0.65, "Hf": 0.02, "Ra": 0.09, "Dy": 0.11}, "threshold_shift_V": -2.067, "largest_force_left_eV_per_angstrom": 0.062, "dopants": {"Dy": {"effective_coordination_number": 4.02, "oxygen_bond_angstrom": 2.16, "share_of_its_oxygens_on_Si": 0.88, "share_of_its_oxygens_on_Hf": 0.12}, "Ra": {"effective_coordination_number": 6.03, "oxygen_bond_angstrom": 2.817, "share_of_its_oxygens_on_Si": 0.44, "share_of_its_oxygens_on_Hf": 0.78}}, "Si_O_Si_bridges": 38, "oxygens_on_one_Si": 20, "O_O_bonds": 0}, "structure_from_the_learned_potentials": {"cell_angstrom": [10.5, 10.5, 30.0], "elements": "Si Si O O Si O Si O O O O O Si O O O Si O O O O Si O O Si O O O O O Si O O O O O O Si O O Si O O O Si O O O O O O Si O Si O O O Si O Si Si O Si Si Si Si Si O Si O Si O O O O Hf O Hf O O Hf O O Hf Hf Hf O Hf Hf O Hf O O O O O O O O Hf Hf O O O Hf Hf O Hf O O O O O Hf O O Hf Hf O O O Hf O O O O O Hf O O O Hf Hf O O O O Hf Hf Hf O O O O O Ra Ra Ra Dy O Ra Ra Dy O Ra O O O O O O", "tags": "11101100101010010100111100111001100011101110011100100000011110100000011022212222111112112111122221212221221222112112221111211121112221221121212111111111111111111", "positions_angstrom": [[4.155, 6.614, 16.044], [9.117, 5.295, 10.167], [7.212, 9.382, 11.049], [8.092, 8.083, 7.852], [0.23, 2.991, 9.144], [4.376, 7.931, 15.075], [3.524, 4.917, 7.877], [3.116, 3.634, 6.933], [3.196, 9.742, 13.713], [4.098, 6.416, 5.385], [9.162, 1.874, 14.584], [0.769, 2.7, 5.956], [4.052, 8.37, 13.544], [2.774, 8.664, 6.355], [2.64, 6.227, 7.518], [7.62, 1.293, 9.811], [5.498, 5.743, 6.018], [10.496, 4.475, 9.833], [1.29, 6.825, 5.43], [4.812, 10.078, 5.949], [5.558, 8.678, 12.969], [4.256, 3.278, 10.372], [9.571, 6.952, 10.257], [7.677, 1.128, 12.437], [6.309, 0.128, 6.144], [5.06, 5.32, 7.524], [0.55, 4.392, 16.824], [7.052, 4.848, 13.776], [3.48, 4.511, 9.451], [6.863, 2.955, 7.587], [2.055, 2.389, 6.912], [5.284, 2.383, 9.468], [3.279, 7.195, 12.761], [10.346, 6.828, 7.771], [1.585, 2.335, 8.471], [8.13, 5.674, 8.865], [1.421, 10.277, 9.947], [7.96, 0.309, 11.06], [6.992, 0.862, 15.092], [6.619, 6.899, 5.961], [0.449, 0.617, 10.91], [10.454, 2.065, 10.42], [5.795, 7.191, 10.76], [3.594, 10.123, 8.384], [2.75, 7.057, 6.124], [8.377, 4.8, 11.486], [4.812, 4.295, 11.533], [3.844, 10.186, 11.016], [6.418, 1.572, 5.384], [9.166, 7.465, 5.53], [9.539, 10.309, 11.03], [3.431, 10.082, 6.778], [10.021, 4.987, 6.019], [7.791, 7.989, 6.244], [2.642, 0.963, 6.414], [6.151, 4.342, 5.41], [6.517, 0.387, 7.729], [6.556, 8.103, 11.805], [2.768, 8.021, 9.897], [2.947, 9.603, 9.793], [8.191, 0.699, 13.954], [9.66, 3.036, 7.939], [8.164, 5.614, 12.935], [9.029, 7.041, 8.691], [10.364, 6.546, 6.16], [6.956, 3.012, 5.954], [6.589, 1.735, 8.614], [8.534, 3.008, 5.557], [9.867, 3.431, 6.365], [1.144, 0.775, 12.379], [9.554, 5.022, 17.131], [7.341, 9.453, 5.691], [5.984, 7.342, 24.61], [8.377, 9.091, 22.602], [3.177, 0.341, 24.557], [0.168, 0.182, 17.985], [5.655, 2.092, 22.799], [9.794, 0.338, 23.088], [5.984, 0.342, 24.61], [3.127, 9.092, 22.6], [1.057, 7.325, 17.604], [7.199, 0.54, 20.517], [4.199, 5.728, 18.88], [3.198, 2.186, 20.387], [0.655, 3.115, 18.488], [7.128, 9.091, 24.187], [6.901, 8.924, 19.203], [8.495, 2.107, 20.524], [4.542, 7.342, 23.083], [1.477, 9.261, 17.318], [5.644, 0.274, 19.285], [1.656, 6.782, 19.369], [4.354, 5.191, 15.287], [5.655, 5.591, 22.798], [3.126, 2.092, 22.6], [0.735, 0.338, 24.613], [3.126, 5.595, 22.601], [7.304, 3.65, 20.154], [8.425, 3.842, 24.562], [8.474, 5.397, 20.446], [1.88, 5.588, 24.188], [5.984, 3.842, 24.611], [0.405, 9.09, 22.8], [9.403, 1.973, 18.577], [7.129, 5.591, 24.188], [1.88, 2.089, 24.188], [9.936, 9.048, 18.951], [7.129, 2.09, 24.188], [0.734, 3.839, 24.616], [3.175, 3.841, 24.556], [4.439, 9.276, 18.59], [4.272, 7.298, 20.882], [8.376, 2.092, 22.603], [8.2, 1.766, 16.562], [5.399, 6.937, 17.068], [3.176, 7.342, 24.559], [9.792, 7.339, 23.088], [4.543, 3.842, 23.084], [4.304, 0.478, 20.913], [6.981, 6.252, 19.447], [9.738, 3.74, 21.004], [5.367, 7.444, 19.114], [0.404, 5.589, 22.801], [1.48, 1.316, 19.493], [1.118, 1.786, 16.995], [9.689, 0.309, 20.979], [0.404, 2.09, 22.803], [3.167, 0.902, 12.437], [4.22, 3.864, 20.963], [9.289, 7.309, 20.943], [0.736, 7.339, 24.613], [1.881, 9.088, 24.187], [9.792, 3.839, 23.089], [4.3, 1.847, 18.753], [8.425, 7.342, 24.562], [8.426, 0.34, 24.56], [9.178, 0.065, 16.723], [8.536, 9.177, 20.421], [4.544, 0.343, 23.085], [3.064, 5.555, 20.412], [5.654, 9.092, 22.797], [2.034, 3.886, 19.672], [8.376, 5.593, 22.603], [8.44, 3.963, 16.569], [9.61, 4.902, 18.758], [0.103, 8.142, 12.705], [5.854, 4.033, 18.051], [7.616, 8.415, 16.032], [3.872, 6.463, 10.811], [6.674, 1.257, 17.734], [2.1, 9.24, 20.375], [3.586, 0.363, 16.306], [5.12, 3.967, 13.681], [3.918, 2.104, 13.853], [0.558, 3.54, 14.214], [9.726, 6.617, 16.763], [9.635, 5.763, 13.58], [7.708, 7.193, 12.587], [3.122, 2.389, 11.059], [2.608, 6.741, 16.567], [8.773, 9.696, 13.919]]}, "structure_after_r2SCAN": {"cell_angstrom": [10.5, 10.5, 30.0], "elements": "Si Si O O Si O Si O O O O O Si O O O Si O O O O Si O O Si O O O O O Si O O O O O O Si O O Si O O O Si O O O O O O Si O Si O O O Si O Si Si O Si Si Si Si Si O Si O Si O O O O Hf O Hf O O Hf O O Hf Hf Hf O Hf Hf O Hf O O O O O O O O Hf Hf O O O Hf Hf O Hf O O O O O Hf O O Hf Hf O O O Hf O O O O O Hf O O O Hf Hf O O O O Hf Hf Hf O O O O O Ra Ra Ra Dy O Ra Ra Dy O Ra O O O O O O", "tags": "11101100101010010100111100111001100011101110011100100000011110100000011022212222111112112111122221212221221222112112221111211121112221221121212111111111111111111", "positions_angstrom": [[4.051, 6.389, 16.03], [9.112, 5.286, 10.168], [7.196, 9.349, 11.131], [8.092, 8.083, 7.852], [0.227, 2.968, 9.156], [4.185, 7.791, 15.132], [3.524, 4.917, 7.877], [3.116, 3.634, 6.933], [3.231, 9.618, 13.624], [4.098, 6.416, 5.385], [9.252, 1.626, 14.662], [0.769, 2.7, 5.956], [4.067, 8.223, 13.572], [2.774, 8.664, 6.355], [2.64, 6.227, 7.518], [7.598, 1.245, 9.822], [5.498, 5.743, 6.018], [10.492, 4.449, 9.838], [1.29, 6.825, 5.43], [4.812, 10.078, 5.949], [5.628, 8.471, 13.104], [4.237, 3.22, 10.355], [9.591, 6.934, 10.242], [7.798, 1.077, 12.455], [6.309, 0.128, 6.144], [5.06, 5.32, 7.524], [0.508, 3.937, 16.782], [7.099, 4.815, 13.764], [3.485, 4.475, 9.433], [6.863, 2.955, 7.587], [2.055, 2.389, 6.912], [5.274, 2.363, 9.424], [3.327, 7.082, 12.704], [10.346, 6.828, 7.771], [1.585, 2.335, 8.471], [8.13, 5.674, 8.865], [1.484, 10.18, 9.988], [7.992, 0.251, 11.072], [7.054, 0.597, 15.076], [6.619, 6.899, 5.961], [0.471, 0.541, 10.901], [10.469, 1.982, 10.377], [5.934, 7.095, 10.837], [3.594, 10.123, 8.384], [2.75, 7.057, 6.124], [8.343, 4.772, 11.447], [4.818, 4.207, 11.512], [3.958, 10.129, 10.985], [6.418, 1.572, 5.384], [9.166, 7.465, 5.53], [9.561, 10.227, 10.957], [3.431, 10.082, 6.778], [10.021, 4.987, 6.019], [7.791, 7.989, 6.244], [2.642, 0.963, 6.414], [6.151, 4.342, 5.41], [6.517, 0.387, 7.729], [6.657, 8.022, 11.906], [2.922, 7.96, 9.826], [3.024, 9.547, 9.8], [8.266, 0.525, 13.959], [9.66, 3.036, 7.939], [8.254, 5.534, 12.937], [9.029, 7.041, 8.691], [10.364, 6.546, 6.16], [6.956, 3.012, 5.954], [6.589, 1.735, 8.614], [8.534, 3.008, 5.557], [9.867, 3.431, 6.365], [1.155, 0.728, 12.368], [9.559, 4.636, 17.13], [7.341, 9.453, 5.691], [6.074, 6.84, 24.541], [8.467, 8.589, 22.534], [3.267, -0.161, 24.489], [0.229, -0.211, 18.025], [5.745, 1.59, 22.73], [9.884, -0.164, 23.019], [6.074, -0.16, 24.542], [3.217, 8.59, 22.532], [0.947, 7.024, 17.718], [7.276, 0.022, 20.499], [4.208, 5.336, 18.778], [3.272, 1.751, 20.322], [0.683, 2.729, 18.497], [7.218, 8.589, 24.119], [7.006, 8.457, 19.096], [8.528, 1.617, 20.466], [4.632, 6.84, 23.015], [1.531, 8.924, 17.298], [5.72, -0.182, 19.242], [1.682, 6.362, 19.402], [4.236, 5.048, 15.119], [5.745, 5.089, 22.729], [3.216, 1.591, 22.532], [0.825, -0.164, 24.545], [3.216, 5.093, 22.532], [7.356, 3.158, 20.119], [8.515, 3.34, 24.493], [8.488, 4.899, 20.387], [1.97, 5.087, 24.12], [6.074, 3.341, 24.543], [0.495, 8.588, 22.732], [9.44, 1.571, 18.556], [7.219, 5.089, 24.12], [1.97, 1.587, 24.119], [10.059, 8.458, 18.838], [7.219, 1.588, 24.12], [0.824, 3.338, 24.547], [3.265, 3.339, 24.488], [4.522, 8.843, 18.547], [4.385, 6.82, 20.826], [8.466, 1.59, 22.535], [8.281, 1.404, 16.604], [5.386, 6.598, 16.966], [3.266, 6.84, 24.491], [9.882, 6.837, 23.02], [4.633, 3.34, 23.015], [4.402, 0.036, 20.864], [7.022, 5.767, 19.374], [9.814, 3.226, 20.929], [5.432, 6.994, 19.028], [0.494, 5.087, 22.733], [1.511, 0.925, 19.495], [1.157, 1.366, 17.011], [9.789, -0.217, 20.854], [0.494, 1.588, 22.734], [3.194, 0.798, 12.41], [4.309, 3.407, 20.886], [9.322, 6.81, 20.889], [0.826, 6.837, 24.544], [1.971, 8.586, 24.118], [9.882, 3.337, 23.02], [4.339, 1.37, 18.693], [8.515, 6.84, 24.494], [8.516, -0.162, 24.492], [9.245, -0.32, 16.738], [8.628, 8.657, 20.333], [4.634, -0.159, 23.016], [3.127, 5.134, 20.335], [5.745, 8.59, 22.729], [2.133, 3.463, 19.604], [8.466, 5.091, 22.534], [8.381, 3.617, 16.64], [9.7, 4.513, 18.757], [0.17, 8.075, 12.747], [5.819, 3.582, 18.012], [7.592, 8.162, 15.957], [4.001, 6.409, 10.798], [6.749, 0.837, 17.739], [2.238, 8.83, 20.323], [3.539, 0.007, 16.358], [5.186, 3.855, 13.658], [3.96, 1.999, 13.76], [0.665, 3.285, 14.248], [9.713, 6.226, 16.767], [9.754, 5.588, 13.503], [7.854, 7.141, 12.635], [3.112, 2.294, 10.99], [2.54, 6.435, 16.638], [8.841, 9.537, 13.828]]}, "notes_on_the_results": {"known_limit": "Where our DFT code holds a lanthanide's 4f shell in the core, it uses pslibrary's PAW files with an added f projector. That projector was set by agreement with VASP, so a repeat in VASP isn't wholly independent. "}, "run_times": ["melt and quench of 2 cells with the learned potential PET-MAD, 64 runs (161 atoms): 2,037 to 5,938 s each on 4 vCPUs (AMD EPYC, Intel Xeon).", "r²SCAN relaxation in our DFT code, 127 runs (161 atoms): 320 to 2,757 s each on 16 vCPUs (AMD EPYC, Intel Xeon).", "HSE06 single point in our DFT code, 4 runs (161 atoms): 553 to 1,303 s each on 16 vCPUs (AMD EPYC, Intel Xeon)."]}